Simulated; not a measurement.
{"formula": "Mo2Rh9Pd", "space_group": "P4/mmm", "property": "plasma frequency and Fermi velocity", "method": {"name": "r²SCAN", "program": "The DFT code and BoltzTraP2 26.3.1", "known_error": "In our tests on 28 metals, its plasma frequencies missed the measured ones by 13% in the median and were mostly too high, most of all in the magnets Fe and FeSn, at 1.7 and 2.6 times the measured."}, "notes": ["BoltzTraP2 interpolated the bands from 767 irreducible k-points. The sums over the Fermi surface are at 300 K, without spin–orbit coupling. The plasma frequency is Drude's, unscreened. All electrons are taken to have one mean free path λ, which isn't calculated. Correlations that make electrons heavier are left out."], "values": {"plasma_frequency_eV": 5.2, "rms_fermi_velocity_1e5_m_per_s": 4.44, "resistivity_times_mean_free_path_1e-16_ohm_m2": 8.7, "lowest_plasma_frequency_eV": 3.94, "highest_plasma_frequency_eV": 5.72, "resistivity_times_mean_free_path_along_best_axis_1e-16_ohm_m2": 7.24, "resistivity_times_mean_free_path_along_worst_axis_1e-16_ohm_m2": 14.6}, "structure": {"cell": {"a": 3.834, "c": 11.465}, "sites": [["Mo", "2g", 0, 0, 0.3277], ["Rh", "1c", 0.5, 0.5, 0], ["Rh", "2e", 0, 0.5, 0.5], ["Rh", "2h", 0.5, 0.5, 0.3356], ["Rh", "4i", 0, 0.5, 0.173], ["Pd", "1a", 0, 0, 0]], "relaxed_in": "r²SCAN", "starting_structure": "a calculated one from the Alexandria database"}, "ground_state": {"method": "r²SCAN", "program": "dft", "energy_above_hull_meV_per_atom": 23, "magnetic_order": "none"}, "notes_on_the_results": {"notes": ["The plasma frequency is 5.72 eV in the ab plane and 3.94 along c, with a root mean square of 5.20. On their own k-mesh, these sums have 0.74 states per eV and atom at the Fermi level.", "The resistivity times λ is 7.24 × 10⁻¹⁶ Ω m² in the ab plane and 14.6 along c, with a harmonic mean of 8.70."]}, "run_times": {"this_property": ["r²SCAN single point with band energies (12 atoms, 256 k-points, bands at 56 k-points): 28 s on 4 vCPUs (Intel Xeon).", "r²SCAN single point with band energies, 7 runs (12 atoms, 256 k-points): from 9 s (bands at 383 k-points) to 39 s (bands at 320 k-points) on 16 vCPUs, summing to 2.5 min.", "BoltzTraP2, band interpolation and Boltzmann transport, 4 runs (12 atoms, 16 bands): from 9 s (56 irreducible k-points) to 15 s (767 irreducible k-points) on 4 vCPUs (AMD EPYC), summing to 43 s.", "Together these used 45 vCPU-minutes."]}}